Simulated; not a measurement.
{"formula": "MgZr2Co3", "space_group": "P4/mmm", "property": "orbital make-up of the electronic states", "method": {"name": "r²SCAN, with Löwdin's projections of the states", "program": "our DFT code", "known_error": "In our tests on 61 crystals, our DFT code and VASP agreed within 0.05 eV on a centre and 1 point on a share nine times in ten, but another choice of orbitals often changes a share by 10 to 60% of itself, and typically moves a centre by 0.1 eV, or by 0.3 for an early metal's d and 0.7 for a metal's p."}, "notes": ["Our DFT code projects the states on free atoms' orbitals, made orthogonal by Löwdin's method, and our own script averages over energy, so counts and shares are approximate.", "A shell's centre is the mean energy of the middle 80% of its filled states, over all its element's atoms, and its marks are the means around their 10% and 90% points. Its count includes its share of the bonds, so a formally empty shell has one too.", "Energies are from the Fermi level, and states are counted down to −12 eV, or −17 for Zr 4d. A shell may have gaps between its marks, so its centre is a mean and needn't be a level. Weight in a distant band can pull a mark far out, and the centre too.", "Densities of states are of both spins, and are converged to about 5%, except beside narrow peaks and in dips. Those at the Fermi level are averaged over about 0.1 eV, so beside a steep edge they take in its tail.", "The rest of the states lies in shells that aren't named, such as most elements' outer s, or in no orbital, as between the atoms. Most metals' empty p shells aren't projected on, so their neighbours' counts and shares take in part of that weight.", "The remaining notes are on the crystal's structure and ground state.", "r²SCAN puts the magnetic metals Cr, Fe and Co too low in energy beside many of their compounds, so one that has been made can seem unstable, most of all where that element is among its competing phases.", "r²SCAN can give a metal moments that are too large, or that the real one lacks, and can choose the wrong order."], "structure": {"cell": {"a": 3.187, "c": 9.389}, "sites": [["Mg", "1a", 0, 0, 0], ["Zr", "2g", 0, 0, 0.3251], ["Co", "1d", 0.5, 0.5, 0.5], ["Co", "2h", 0.5, 0.5, 0.1711]], "relaxed_in": "r²SCAN", "starting_structure": "a calculated one from the Alexandria database"}, "values": {"filled_shells": {"Zr 4d": {"electrons_per_atom": 3.3, "centre_eV": -2.32, "lower_mark_eV": -4.1, "upper_mark_eV": -0.7}, "Co 3d": {"electrons_per_atom": 7.8, "centre_eV": -2.16, "lower_mark_eV": -3.5, "upper_mark_eV": -1.1}}, "states_at_the_fermi_level_per_eV_per_atom": 0.38, "mean_states_per_eV_per_atom_in_ranges_from_the_fermi_level": {"−1.5 to 0 eV": 0.99, "−0.3 to 0 eV": 0.53, "0 to 0.3 eV": 0.38, "0 to 1.5 eV": 0.68}, "shares_at_the_fermi_level_percent": {"Zr 4d": 37, "Co 3d": 30, "the rest": 33}, "states_at_the_fermi_level_per_eV_per_atom_of_its_element": {"Zr 4d": 0.43, "Co 3d": 0.23}}, "ground_state": {"method": "r²SCAN", "program": "our DFT code", "energy_above_hull_meV_per_atom": 57, "magnetic_order": "antiferromagnetic"}, "notes_on_the_results": {"notes": ["Within 1.5 eV of the Fermi level the density of states, per eV and atom and averaged over about 0.1 eV, is highest (2.14) at the lower end of that range. Within 1.5 eV of the Fermi level it is lowest (0.32) at +0.10 eV."]}, "run_times": {"this_property": ["Our DFT code, r²SCAN single point with density of states (12 atoms, 363 k-points, 1,764-point k-mesh for the density of states, spin-polarised): 33 s on 16 vCPUs (AMD EPYC)."]}}